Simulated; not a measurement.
{"series": "the step H in the O vacancy → the vacancy + H on a nearby anion, in a cell of charge +1, at the O vacancy of amorphous HfO₂ in a stack of amorphous HfO₂ on monolayer WSe₂, by its depth at interface 1, monolayer WSe₂ under amorphous HfO₂", "what_changes": "its depth, and with it the local bonds and strain, which differ from site to site", "about": "These values are gathered from the members' own records, and the series may have further members that aren't given here. A pair of members is compared in the methods that have both. The methods disagree on it if two put it in opposite orders, each by more than any stated margin, and it's otherwise too close to tell if one is within that margin. Signs are counted likewise. A percentage is null where the mean size is within the margin. Agreement between methods doesn't show that they're right.", "quantities": [{"quantity": "the barrier from the start, in eV", "methods_and_checks": ["Plane-wave PAW DFT, with waves that fade out about a cutoff of 510 eV and end at 561, the one k-point (¼, ¼, ¼) and 0.01 eV of Gaussian smearing. A learned potential proposed each route, and r²SCAN and HSE06 each relaxed its ends and its elastic band, unless a member's note says otherwise. The other hybrids are single points on HSE06's path, and the other functionals on r²SCAN's. Each member has its own lowest route, so the partner atoms can differ, as well as what the series changes. A route has a start and an end. Each is this route's own local minimum, with the reactants or the products side by side, and their lowest form can lie well under it. In this stack r²SCAN has rVV10 and HSE06 has D3(BJ), and the others have no dispersion. Against 10 measured activation energies of H₂'s reaction with dangling bonds and of the H's loss, with zero-point terms, HSE06 was 0.35 eV off on average (16% of their size). That missed our marks, but beat predicting no change between like cases. The others' mean misses were: HISS 0.36 eV (17%), r²SCAN 0.39 eV (18%). At the Si and Ge of a channel, its barriers counted from H₂ in the gas were on average 0.33 eV too low (21%), and its energies to free an H atom 0.48 eV too high (18%). Some of the measured barriers count from H₂ dissolved in the oxide, which could move that first error by 0.1 eV (6%) either way. Those are all in Si, SiGe, SiC or SiO₂, and no other material's, passivant's or step's energy was checked."], "members": [{"member": "at a depth of 2.0 Å (O132, which was bonded to three Hf)", "HSE06": 2.72, "HISS": 2.9, "r²SCAN": 2.7}, {"member": "at a depth of 2.5 Å (O185, which was bonded to three Hf)", "note": "The two paths differ in whether Hf54–O148, Hf65–O178 and Hf68–H211 change, so some of the functionals' spread may come from that.", "HSE06": 2.23, "HISS": 2.4, "r²SCAN": 2.29}, {"member": "at a depth of 3.2 Å (O136, which was bonded to three Hf)", "note": "In r²SCAN the program warned that an end may lie above its minimum, which would make the barrier from it too low.", "HSE06": 2.0, "HISS": 2.19, "r²SCAN": 1.99}], "agreement": {"margin": 0.05, "all methods": {"on_each_member's_sign": {"agree": 3, "disagree": 0}, "on_each_pair's_order": {"agree": 3, "disagree": 0}}, "HISS against HSE06": {"on_each_member's_sign": {"agree": 3, "disagree": 0}, "on_each_pair's_order": {"agree": 3, "disagree": 0}, "mean_difference": 0.18, "mean_absolute_difference_as_percent_of_the_mean_size": 7.8, "mean_absolute_difference_in_changes_between_members_as_percent_of_their_mean_size": 2.8}, "r²SCAN against HSE06": {"on_each_member's_sign": {"agree": 3, "disagree": 0}, "on_each_pair's_order": {"agree": 3, "disagree": 0}, "mean_difference": 0.01, "mean_absolute_difference_as_percent_of_the_mean_size": 1.3, "mean_absolute_difference_in_changes_between_members_as_percent_of_their_mean_size": 11.1}}}, {"quantity": "the reverse barrier, in eV", "methods_and_checks": ["Plane-wave PAW DFT, with waves that fade out about a cutoff of 510 eV and end at 561, the one k-point (¼, ¼, ¼) and 0.01 eV of Gaussian smearing. A learned potential proposed each route, and r²SCAN and HSE06 each relaxed its ends and its elastic band, unless a member's note says otherwise. The other hybrids are single points on HSE06's path, and the other functionals on r²SCAN's. Each member has its own lowest route, so the partner atoms can differ, as well as what the series changes. A route has a start and an end. Each is this route's own local minimum, with the reactants or the products side by side, and their lowest form can lie well under it. In this stack r²SCAN has rVV10 and HSE06 has D3(BJ), and the others have no dispersion. Against 10 measured activation energies of H₂'s reaction with dangling bonds and of the H's loss, with zero-point terms, HSE06 was 0.35 eV off on average (16% of their size). That missed our marks, but beat predicting no change between like cases. The others' mean misses were: HISS 0.36 eV (17%), r²SCAN 0.39 eV (18%). At the Si and Ge of a channel, its barriers counted from H₂ in the gas were on average 0.33 eV too low (21%), and its energies to free an H atom 0.48 eV too high (18%). Some of the measured barriers count from H₂ dissolved in the oxide, which could move that first error by 0.1 eV (6%) either way. Those are all in Si, SiGe, SiC or SiO₂, and no other material's, passivant's or step's energy was checked."], "members": [{"member": "at a depth of 2.0 Å (O132, which was bonded to three Hf)", "HSE06": 0.48, "HISS": 0.59, "r²SCAN": 0.41}, {"member": "at a depth of 2.5 Å (O185, which was bonded to three Hf)", "note": "The two paths differ in whether Hf54–O148, Hf65–O178 and Hf68–H211 change, so some of the functionals' spread may come from that.", "HSE06": 0.22, "HISS": 0.35, "r²SCAN": 0.08}, {"member": "at a depth of 3.2 Å (O136, which was bonded to three Hf)", "note": "In r²SCAN the program warned that an end may lie above its minimum, which would make the barrier from it too low.", "HSE06": 0.12, "HISS": 0.2, "r²SCAN": 0.08}], "agreement": {"margin": 0.05, "all methods": {"on_each_member's_sign": {"agree": 3, "disagree": 0}, "on_each_pair's_order": {"agree": 2, "disagree": 0, "too_close_to_tell": 1}}, "HISS against HSE06": {"on_each_member's_sign": {"agree": 3, "disagree": 0}, "on_each_pair's_order": {"agree": 3, "disagree": 0}, "mean_difference": 0.107, "mean_absolute_difference_as_percent_of_the_mean_size": 39.0, "mean_absolute_difference_in_changes_between_members_as_percent_of_their_mean_size": 13.9}, "r²SCAN against HSE06": {"on_each_member's_sign": {"agree": 3, "disagree": 0}, "on_each_pair's_order": {"agree": 2, "disagree": 0, "too_close_to_tell": 1}, "mean_difference": -0.0833, "mean_absolute_difference_as_percent_of_the_mean_size": 30.5, "mean_absolute_difference_in_changes_between_members_as_percent_of_their_mean_size": 27.8}}}, {"quantity": "the reaction energy, in eV", "methods_and_checks": ["Plane-wave PAW DFT, with waves that fade out about a cutoff of 510 eV and end at 561, the one k-point (¼, ¼, ¼) and 0.01 eV of Gaussian smearing. A learned potential proposed each route, and r²SCAN and HSE06 each relaxed its ends and its elastic band, unless a member's note says otherwise. The other hybrids are single points on HSE06's path, and the other functionals on r²SCAN's. Each member has its own lowest route, so the partner atoms can differ, as well as what the series changes. A route has a start and an end. Each is this route's own local minimum, with the reactants or the products side by side, and their lowest form can lie well under it. In this stack r²SCAN has rVV10 and HSE06 has D3(BJ), and the others have no dispersion. Against 10 measured activation energies of H₂'s reaction with dangling bonds and of the H's loss, with zero-point terms, HSE06 was 0.35 eV off on average (16% of their size). That missed our marks, but beat predicting no change between like cases. The others' mean misses were: HISS 0.36 eV (17%), r²SCAN 0.39 eV (18%). At the Si and Ge of a channel, its barriers counted from H₂ in the gas were on average 0.33 eV too low (21%), and its energies to free an H atom 0.48 eV too high (18%). Some of the measured barriers count from H₂ dissolved in the oxide, which could move that first error by 0.1 eV (6%) either way. Those are all in Si, SiGe, SiC or SiO₂, and no other material's, passivant's or step's energy was checked."], "members": [{"member": "at a depth of 2.0 Å (O132, which was bonded to three Hf)", "HSE06": 2.24, "HISS": 2.32, "r²SCAN": 2.29}, {"member": "at a depth of 2.5 Å (O185, which was bonded to three Hf)", "note": "The two paths differ in whether Hf54–O148, Hf65–O178 and Hf68–H211 change, so some of the functionals' spread may come from that.", "HSE06": 2.01, "HISS": 2.05, "r²SCAN": 2.21}, {"member": "at a depth of 3.2 Å (O136, which was bonded to three Hf)", "note": "In r²SCAN the program warned that an end may lie above its minimum, which would make the barrier from it too low.", "HSE06": 1.88, "HISS": 1.99, "r²SCAN": 1.91}], "agreement": {"margin": 0.05, "all methods": {"on_each_member's_sign": {"agree": 3, "disagree": 0}, "on_each_pair's_order": {"agree": 3, "disagree": 0}}, "HISS against HSE06": {"on_each_member's_sign": {"agree": 3, "disagree": 0}, "on_each_pair's_order": {"agree": 3, "disagree": 0}, "mean_difference": 0.0767, "mean_absolute_difference_as_percent_of_the_mean_size": 3.8, "mean_absolute_difference_in_changes_between_members_as_percent_of_their_mean_size": 19.4}, "r²SCAN against HSE06": {"on_each_member's_sign": {"agree": 3, "disagree": 0}, "on_each_pair's_order": {"agree": 3, "disagree": 0}, "mean_difference": 0.0933, "mean_absolute_difference_as_percent_of_the_mean_size": 4.6, "mean_absolute_difference_in_changes_between_members_as_percent_of_their_mean_size": 47.2}}}]}